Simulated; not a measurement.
{"formula": "C24H26Cd2N4O10", "space_group": "P-1", "property": "electric field gradients and quadrupole couplings", "method": {"name": "r²SCAN+rVV10", "program": "dft", "known_error": "In our tests on 74 crystals, 83 quadrupole couplings of various elements lay typically 10% from the measured ones, and within 25% four times in five, though small ones can be far off."}, "notes": ["The gradients are for atoms at rest. Vzz is the tensor's principal value of largest size. A coupling is the size of eQVzz/h, for the isotope's tabulated quadrupole moment Q (Stone, IAEA, INDC(NDS)-0833, 2021). A site's number counts its element's sites in the structure's order.", "Our tests had no ²H, and no ¹⁴N in a molecule. Where water or a CH₃, NH₃ or NH₄ group turns, a measured coupling is an average, and can be far smaller.", "The remaining notes are on the crystal's structure and ground state.", "The gap in r²SCAN+rVV10 is typically 20 to 30% too narrow, by our tests."], "caution": "Some of these results are doubtful; see the notes after them.", "structure": {"cell": {"a": 7.979, "b": 9.262, "c": 9.479, "alpha": 62.88, "beta": 92.73, "gamma": 85.02}, "sites": [["N", "2i", 0.0522, 0.285, 0.2156], ["N", "2i", 0.1795, 0.6862, 0.6749], ["H", "2i", 0.0466, 0.6043, 0.1006], ["H", "2i", 0.0161, 0.2471, 0.6651], ["H", "2i", 0.0755, 0.5474, 0.3061], ["H", "2i", 0.1276, 0.3699, 0.7981], ["H", "2i", 0.1611, 0.9771, 0.221], ["H", "2i", 0.1612, 0.3162, 0.1595], ["H", "2i", 0.1883, 0.881, 0.0152], ["H", "2i", 0.3734, 0.9571, 0.5438], ["H", "2i", 0.3451, 0.1137, 0.8924], ["H", "2i", 0.3761, 0.0361, 0.1007], ["H", "2i", 0.3944, 0.3936, 0.9809], ["H", "2i", 0.3923, 0.4544, 0.1104], ["H", "2i", 0.3563, 0.8291, 0.9248], ["Cd", "2i", 0.3761, 0.5852, 0.5731], ["C", "2i", 0.0128, 0.4478, 0.7883], ["C", "2i", 0.0126, 0.8612, 0.7303], ["C", "2i", 0.0437, 0.9943, 0.2669], ["C", "2i", 0.0503, 0.6144, 0.7492], ["C", "2i", 0.0552, 0.1312, 0.6681], ["C", "2i", 0.1603, 0.8426, 0.6617], ["C", "2i", 0.2051, 0.1144, 0.6016], ["C", "2i", 0.2587, 0.9698, 0.596], ["C", "2i", 0.3085, 0.2538, 0.5394], ["C", "2i", 0.3257, 0.8572, 0.0213], ["C", "2i", 0.387, 0.7126, 0.1804], ["C", "2i", 0.4046, 0.0095, 1.0024], ["O", "2i", 0.2667, 0.3716, 0.5691], ["O", "2i", 0.327, 0.404, 0.0599], ["O", "2i", 0.3368, 0.716, 0.302], ["O", "2i", 0.4309, 0.2451, 0.4628], ["O", "2i", 0.4888, 0.5967, 0.1829]], "relaxed_in": "r²SCAN+rVV10", "starting_structure": "a measured one from the Crystallography Open Database"}, "values": {"sites": {"N1": {"Vzz_1e21_V_per_m2": -4.68, "asymmetry": 0.58, "Vzz_axis": "at 89° to the line to its nearest atom, an H", "isotope": "14N", "quadrupole_coupling_size_MHz": 2.31, "highest_NQR_line_MHz": 2.07}, "N2": {"Vzz_1e21_V_per_m2": 4.34, "asymmetry": 0.72, "Vzz_axis": "at 38° to its shortest bond (to C)", "isotope": "14N", "quadrupole_coupling_size_MHz": 2.15, "highest_NQR_line_MHz": 2.0}, "H1": {"Vzz_1e21_V_per_m2": 2.78, "asymmetry": 0.04, "isotope": "2H", "quadrupole_coupling_size_MHz": 0.192, "highest_NQR_line_MHz": 0.146}, "H2": {"Vzz_1e21_V_per_m2": 2.96, "asymmetry": 0.04, "isotope": "2H", "quadrupole_coupling_size_MHz": 0.205, "highest_NQR_line_MHz": 0.155}, "H3": {"Vzz_1e21_V_per_m2": 2.69, "asymmetry": 0.04, "isotope": "2H", "quadrupole_coupling_size_MHz": 0.186, "highest_NQR_line_MHz": 0.141}, "H4": {"Vzz_1e21_V_per_m2": 2.79, "asymmetry": 0.06, "isotope": "2H", "quadrupole_coupling_size_MHz": 0.193, "highest_NQR_line_MHz": 0.147}, "H5": {"Vzz_1e21_V_per_m2": 2.91, "asymmetry": 0.06, "isotope": "2H", "quadrupole_coupling_size_MHz": 0.201, "highest_NQR_line_MHz": 0.154}, "H6": {"Vzz_1e21_V_per_m2": 2.54, "asymmetry": 0.19, "isotope": "2H", "quadrupole_coupling_size_MHz": 0.176, "highest_NQR_line_MHz": 0.14}, "H7": {"Vzz_1e21_V_per_m2": 2.75, "asymmetry": 0.02, "isotope": "2H", "quadrupole_coupling_size_MHz": 0.19, "highest_NQR_line_MHz": 0.143}, "H8": {"Vzz_1e21_V_per_m2": 2.81, "asymmetry": 0.04, "isotope": "2H", "quadrupole_coupling_size_MHz": 0.194, "highest_NQR_line_MHz": 0.148}, "H9": {"Vzz_1e21_V_per_m2": 2.7, "asymmetry": 0.03, "isotope": "2H", "quadrupole_coupling_size_MHz": 0.187, "highest_NQR_line_MHz": 0.141}, "H10": {"Vzz_1e21_V_per_m2": 2.72, "asymmetry": 0.04, "isotope": "2H", "quadrupole_coupling_size_MHz": 0.188, "highest_NQR_line_MHz": 0.143}, "H11": {"Vzz_1e21_V_per_m2": 3.56, "asymmetry": 0.14, "isotope": "2H", "quadrupole_coupling_size_MHz": 0.246, "highest_NQR_line_MHz": 0.193}, "H12": {"Vzz_1e21_V_per_m2": 3.94, "asymmetry": 0.14, "isotope": "2H", "quadrupole_coupling_size_MHz": 0.272, "highest_NQR_line_MHz": 0.213}, "H13": {"Vzz_1e21_V_per_m2": 2.73, "asymmetry": 0.02, "isotope": "2H", "quadrupole_coupling_size_MHz": 0.189, "highest_NQR_line_MHz": 0.142}, "Cd": {"Vzz_1e21_V_per_m2": 4.49, "asymmetry": 0.25}, "C1": {"Vzz_1e21_V_per_m2": 1.17, "asymmetry": 0.25}, "C2": {"Vzz_1e21_V_per_m2": -2.74, "asymmetry": 0.09}, "C3": {"Vzz_1e21_V_per_m2": 2.31, "asymmetry": 0.33}, "C4": {"Vzz_1e21_V_per_m2": -2.37, "asymmetry": 0.75}, "C5": {"Vzz_1e21_V_per_m2": 2.99, "asymmetry": 0.13}, "C6": {"Vzz_1e21_V_per_m2": -2.29, "asymmetry": 0.13}, "C7": {"Vzz_1e21_V_per_m2": 1.86, "asymmetry": 0.59}, "C8": {"Vzz_1e21_V_per_m2": 2.96, "asymmetry": 0.21}, "C9": {"Vzz_1e21_V_per_m2": 3.71, "asymmetry": 0.44}, "C10": {"Vzz_1e21_V_per_m2": -0.87, "asymmetry": 0.75}, "C11": {"Vzz_1e21_V_per_m2": 4.16, "asymmetry": 0.52}, "C12": {"Vzz_1e21_V_per_m2": 0.83, "asymmetry": 0.81}, "O1": {"Vzz_1e21_V_per_m2": -12.2, "asymmetry": 0.85, "isotope": "17O", "quadrupole_coupling_size_MHz": 7.54, "highest_NQR_line_MHz": 2.05}, "O2": {"Vzz_1e21_V_per_m2": -14.7, "asymmetry": 0.77, "isotope": "17O", "quadrupole_coupling_size_MHz": 9.08, "highest_NQR_line_MHz": 2.5}, "O3": {"Vzz_1e21_V_per_m2": -12.6, "asymmetry": 0.63, "isotope": "17O", "quadrupole_coupling_size_MHz": 7.79, "highest_NQR_line_MHz": 2.19}, "O4": {"Vzz_1e21_V_per_m2": -11.0, "asymmetry": 0.84, "isotope": "17O", "quadrupole_coupling_size_MHz": 6.78, "highest_NQR_line_MHz": 1.84}, "O5": {"Vzz_1e21_V_per_m2": -10.7, "asymmetry": 0.9, "isotope": "17O", "quadrupole_coupling_size_MHz": 6.63, "highest_NQR_line_MHz": 1.78}}}, "ground_state": {"method": "r²SCAN+rVV10", "program": "dft", "energy_above_hull_meV_per_atom": 116, "magnetic_order": "none"}, "notes_on_the_results": {"notes": ["By Löwdin's projections, N1's p orbital along the axis of Vzz holds 1.51 electrons, and the two across it 1.25 each on average; N2's p orbital along the axis of Vzz holds 1.14 electrons, and the two across it 1.46 each on average. These counts move charge from anions to cations, so they compare only between sites with like neighbours, and to about 0.03 electron. In our tests such counts followed large changes of a gradient, but not always those of about 10%.", "Where the asymmetry is near 1, Vzz's sign and axis say little."]}, "run_times": {"this_property": ["r²SCAN+rVV10 single point with electric field gradients (66 atoms, 64 k-points): 28 s on 16 vCPUs (AMD EPYC).", "r²SCAN+rVV10 single point (66 atoms, 64 k-points): 52 s on 16 vCPUs (AMD EPYC).", "Together these used 21 vCPU-minutes."]}}